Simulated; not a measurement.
{"step": "Rh(CH2CHCHCH2)(Cp)* + O* → Rh(CH2CHCHCH2)* + cyclo[CH(O)CHCHCHCH]*", "abbreviations": {"Cp": "cyclopentadienyl, C5H5"}, "face": "Rh(211)", "about": "Part of a network of reactions for the thermal atomic layer deposition of Rh on itself. The slab was cut from the crystal at rev-vdW-DF2's lattice (a = 3.811 Å), and is 8.4 Å thick, with its lowest 50% of atoms held. It has (111) terraces three atoms wide, between (100) steps. In rev-vdW-DF2's tests of this slab with Cl, CO and an adatom, a finer k-mesh than the energies' moved an energy of adsorption by up to 0.02 eV (1.3%), a wider cell (where the site was the same) by 0.006 eV (0.4%), and more held layers by 0.03 eV (1.7%), where the percentages are of those energies' mean size. The clean slab has no moment in rev-vdW-DF2, but r²SCAN+rVV10 has a magnetic state that is 2 meV an atom lower, which isn't used.", "method": "Plane-wave PAW DFT in our DFT code. rev-vdW-DF2 made the structures and vibrations, from starts that learned potentials proposed, and r²SCAN+rVV10, optB88-vdW and RPBE are single points on those structures. optB88-vdW is close kin to rev-vdW-DF2, so their agreement shows little, and RPBE has no dispersion, so it binds large fragments too weakly. A star marks what is adsorbed. Each fragment is alone in its cell on a clean face, where a film that grows is crowded and rough. Energies are electronic, with no zero-point energy unless they say so. The slab is Rh120, with its lowest 60 atoms held, in a cell of 1.78 nm² by 25 Å, with a dipole correction. Its k-mesh is 2×2 shifted for structures and 2×2 shifted for energies, which are extrapolated from a Gaussian smearing of 0.2 eV. Each energy had a search for lower electronic states. rev-vdW-DF2's also tested for a magnet, and the other methods have spin only where it found one. Wavenumbers are with the slab held still, so by the reduced mass the stretch of a bond to one of its atoms is too low, by up to about half where that atom is much the lighter. Reactants and products are each at their lowest found, and apart, from runs that aren't among those timed here. For a metal complex that any cycle doses, a whole silane, H2, O2, O3 and N2O, that is only among the forms in which it lands from the gas. Atoms count as bonded within 1.22 times the sum of their covalent radii plus 0.1 Å, and hollows of different stacking aren't told apart.", "search": "The learned potential PET-MAD began 64 scans, and refined the lowest. Another learned potential climbed from 32 copies of the lowest tops. DFT tried 1 of the lowest paths, and a lower one may exist. Moves between sites and conformers are taken to be faster than the step. One calculator jumped between all these structures, which is the likely cause of any warning on its trajectory's energy.", "known_errors": ["Against 15 barriers of small molecules on Ru, Rh, Ir and NiAl, derived from measurements (three are those of functionals that match molecular beams, one of them RPBE), the mean absolute error was 0.41 eV (46% of the mean size) in rev-vdW-DF2, 0.50 (55%) in r²SCAN+rVV10, 0.35 (39%) in optB88-vdW and 0.16 (18%) in RPBE. On average rev-vdW-DF2 put the 7 from the gas 0.56 eV (77%) too low, the 5 splittings on the surface 0.29 eV (31%) too low and the 3 recombinations 0.28 eV (22%) too high. In rev-vdW-DF2, 29 differences between them of over 0.2 eV (0.87 on average) were 58% off, and 86% had the right sign. So rev-vdW-DF2 missed our pass mark (0.2 eV and 25%, with differences under 50% off and 85% right in sign). RPBE met it. Trends between faces are barely tested. No measured case had a halogen, a precursor or a large ligand, or was on Mo or a silicide.", "In all 26 whole reactions that were checked against tabulated enthalpies (of metal halides, carbonyls and RuO₄), all four methods put the way from the gaseous precursor to the film too far uphill, by a mean 1.6 to 1.9 eV a molecule (47% to 57% of the mean size). Their spread doesn't show this error, and how it's shared among the steps is unknown.", "A random 162 steps were searched again on PET-MAD alone, about three times as hard and from another seed. In rev-vdW-DF2 its top was over 0.1 eV lower (about 14% of a typical barrier) in 24, and that much higher in 11. Only 10 of the lower ones were converged saddles that lead to the products, and those were at most 0.5 eV lower.", "As a test of the program alone, VASP made r²SCAN+rVV10 single points on the same structures for 1099 steps of smaller fragments without spin. Its barriers differed from our DFT code's by a mean 0.004 eV (0.6% of their mean size), and by at most 0.03."], "outcome": "On the lowest proposed path DFT couldn't converge this step's saddle, so the barrier is only an estimate, which may be too high or too low. The top is no stationary point: DFT relaxed it with its reacting coordinates held where PET-MAD's path was highest, and with springs on any other bond within the adsorbate that was about to part. ", "reaction_energy_eV": {"rev-vdW-DF2": -0.29, "r²SCAN+rVV10": -0.26, "optB88-vdW": -0.31, "RPBE": -0.61, "range": "0.35 eV, 95% of their mean size (0.05 eV without RPBE)", "signs": "agree"}, "in_rev-vdW-DF2": {"apart": {"Rh(CH2CHCHCH2)(Cp)*": "Rh to 5 Rh; C to 2 Rh; C to 1 Rh (×4)", "O*": "O to 2 Rh", "Rh(CH2CHCHCH2)*": "Rh to 5 Rh; C to 1 Rh (×2)", "cyclo[CH(O)CHCHCHCH]*": "O to 1 Rh; C to 1 Rh (×4)"}, "at_the_top": {"bonds_to_the_slab_Å": {"Rh1–Rh(s)": [2.51, 2.65, 3.11], "H4–Rh(s)": [1.99], "C5–Rh(s)": [2.17, 2.37], "H6–Rh(s)": [1.86], "C7–Rh(s)": [2.14, 2.53], "H8–Rh(s)": [2.0], "C12–Rh(s)": [2.25], "C14–Rh(s)": [2.14], "O22–Rh(s)": [1.99, 1.99, 2.01]}, "own_bonds_Å": {"Rh1–C2": 2.06, "C2–C5": 1.5, "C5–H6": 1.18, "C5–C7": 1.51, "C7–H8": 1.14, "Rh1–C9": 2.11, "C7–C9": 1.49, "C12–C14": 1.47, "C14–C16": 1.44, "Rh1–C18": 2.33, "C16–C18": 1.4, "Rh1–C20": 2.09, "C12–C20": 1.47, "C18–C20": 1.45}, "bader_charge_e": -0.93, "bader_charges_e": {"Rh1": 0.36, "C2": -0.12, "C5": -0.14, "C7": -0.13, "C9": -0.09, "C12": -0.1, "C14": -0.14, "C16": -0.01, "C18": -0.09, "C20": -0.07, "O22": -0.76}, "work_function_eV": {"clean": 5.14, "with_it": 4.44}, "d_band_centre_of_the_bonded_atoms_when_clean_eV": -1.78, "largest_move_of_a_slab_atom_Å": 0.21, "wavenumbers_cm-1": "32 61 96 100 120 139 162 196 220 243 281 331 344 345 353 362 415 457 476 482 508 578 589 607 659 680 736 764 792 799 818 835 861 896 912 915 947 957 970 977 995 1028 1043 1055 1065 1107 1151 1203 1257 1281 1295 1365 1380 1411 1441 2078 2442 2541 2755 2894 2905 2973 3068 3085 3109 3155"}}, "notes": ["Whatever has over nine atoms other than H is in a wider cell than the rest. Each energy is taken against its own cell's clean slab."], "run_times": ["a search for a fragment's poses with the learned potential PET-MAD (141 atoms): 1,648 s on 16 vCPUs (AMD EPYC).", "a search for a step's saddles with the learned potential PET-MAD (142 atoms): 8,326 s on 16 vCPUs (Intel Xeon).", "rev-vdW-DF2 search for a saddle and its ends in our DFT code, with the learned potential PET-MAD choosing the steps (142 atoms): 35,222 s on 16 vCPUs (Intel Xeon).", "rev-vdW-DF2 relaxation of a slab in our DFT code (120 atoms): 124 s on 16 vCPUs (AMD EPYC).", "rev-vdW-DF2 single point on a slab in our DFT code, with a search for lower electronic states, 3 runs (120 to 142 atoms): 351 to 708 s each on 16 vCPUs (Intel Xeon).", "r²SCAN+rVV10 single point on a slab in our DFT code, with a search for lower electronic states, 2 runs (120 to 142 atoms): 295 to 643 s each on 16 vCPUs (AMD EPYC, Intel Xeon).", "optB88-vdW single point on a slab in our DFT code, with a search for lower electronic states, 2 runs (120 to 142 atoms): 85 to 117 s each on 16 vCPUs (AMD EPYC).", "RPBE single point on a slab in our DFT code, with a search for lower electronic states, 2 runs (120 to 142 atoms): 137 to 174 s each on 16 vCPUs (Intel Xeon).", "searches for saddles and their ends with a learned potential, and not DFT (142 atoms): 33 s on one shared H100.", "rev-vdW-DF2 force constants of an adsorbate by finite differences in our DFT code, 4 runs (142 atoms): 1,416 to 5,603 s each on 16 vCPUs (AMD EPYC, Intel Xeon)."]}